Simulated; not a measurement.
{"formula": "Th4OsRhTe2", "space_group": "P2/m", "property": "Mössbauer parameters", "of": {"nucleus": "189Os"}, "method": {"name": "r²SCAN+rVV10", "program": "dft", "known_error": "These runs use's own PAW data, which differ from the ground state's."}, "notes": ["The parameters are for atoms at rest. Velocities are for the γ ray of 36.2 keV. The coupling is eQVzz, for the ground level's tabulated quadrupole moment Q of +860 mb (Stone, IAEA, INDC(NDS)-0833, 2021).", "The isomer shift is against a source of ¹⁸⁹Ir, from the density at the nucleus by a straight line that is fitted to the measured shifts of 5 sites. So few sites, none of them in an alloy, make the known error itself unsure, and three of them are complex ions, which we calculated in salts of our own choice. We haven't compared this nucleus's calculated couplings with measured ones.", "Spin–orbit coupling is left out, which can move the gradients at and beside Th, Os and Te. In our tests it moved some heavy elements' by next to nothing, and Bi's in Bi₂Se₃ by over half."], "values": {"sites": {"Os": {"isomer_shift_mm_per_s": -3.54, "quadrupole_coupling_mm_per_s": -10.6, "Vzz_1e21_V_per_m2": -14.9, "asymmetry": 0.1, "Vzz_axis": "at 62° to its shortest bond (to Th)"}}}, "structure": {"cell": {"a": 7.214, "b": 4.174, "c": 8.044, "beta": 107.43}, "sites": [["Th", "2m", 0.2627, 0, 0.8], ["Th", "2n", 0.2295, 0.5, 0.2], ["Os", "1a", 0, 0, 0], ["Rh", "1e", 0.5, 0.5, 0], ["Te", "1f", 0, 0.5, 0.5], ["Te", "1g", 0.5, 0, 0.5]], "relaxed_in": "r²SCAN+rVV10", "starting_structure": "a calculated one from the Alexandria database"}, "ground_state": {"method": "r²SCAN+rVV10", "program": "dft", "energy_above_hull_meV_per_atom": 0, "magnetic_order": "none"}, "notes_on_the_results": {"notes": ["By Löwdin's projections in the DFT code, Os's d orbitals hold 7.16 electrons, and dxy + dx²−y² − (dxz + dyz)/2 − dz² is −0.02, with z along the axis of Vzz. These counts move charge from anions to cations, so they compare only between sites with like neighbours, and to about 0.03 electron. A positive imbalance makes Vzz more positive, but uneven p orbitals, which aren't counted, often outweigh it."]}, "run_times": {"this_property": ["r²SCAN+rVV10 single point with electric field gradients (8 atoms, 1,728 k-points): 1.9 min on 16 vCPUs (Intel Xeon).", "r²SCAN+rVV10 single point with electric field gradients on a coarser k-mesh as a check (8 atoms, 840 k-points): 3.0 min on 4 vCPUs (Intel Xeon).", "r²SCAN+rVV10 single point (8 atoms, 384 k-points): 26 s on 16 vCPUs (Intel Xeon).", "Together these used 50 vCPU-minutes."]}}